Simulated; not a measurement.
{"series": "Ions by the loss of Cl from RuCl2X2, in the gas", "what_changes": "the ligand X", "about": "These values are gathered from the members' own records, and the series may have further members that aren't given here. A pair of members is compared in the methods that have both. The methods disagree on it if two put it in opposite orders, each by more than any stated margin, and it's otherwise too close to tell if one is within that margin. Signs are counted likewise. A percentage is null where the mean size is within the margin. Agreement between methods doesn't show that they're right.", "quantities": [{"quantity": "the threshold at 0 K of dissociative attachment, with the electron on what is lost, in eV", "methods_and_checks": ["A threshold is the least energy that an electron has to bring for the parts at rest, with no barrier or resonance calculated, and a negative one means that the step gives out energy. Single points in PySCF, in a triple-zeta basis with diffuse functions (quadruple zeta for CCSD(T)), on ωB97X-D3(BJ) structures, with a shared spin–orbit shift and, unless the value is vertical, zero-point energy. A member may never have been made. Each ion has the lowest form that any start reached. Other isomers weren't searched for, and may lie lower. Thresholds of attachment aren't checked against measurements."], "members": [{"member": "e⁻ + RuH2Cl2 → RuH2Cl + Cl⁻ (X = H)", "note": "One start of RuH2Cl rearranged or fell apart, and ended 0.3 eV lower in the search's def2-SVP. The values are for the intact form.", "ωB97M-V": 0.03, "PBE0-D3(BJ)": 0.31, "r²SCAN-D4": 0.49, "B2GP-PLYP-D3(BJ)": 0.27, "CCSD(T)": 0.26}, {"member": "e⁻ + RuF2Cl2 → RuF2Cl + Cl⁻ (X = F)", "note": "The methods disagree on the spin of RuF2Cl2: the quintet is lower in PBE0-D3(BJ), r²SCAN-D4 and B2GP-PLYP-D3(BJ), by up to 0.23 eV. The relaxed RuF2Cl2 is taken as the triplet in every method. The singlet of RuF2Cl2 lies too close to its triplet to be sure of its spin.", "ωB97M-V": -1.52, "PBE0-D3(BJ)": -1.34, "r²SCAN-D4": -1.07, "B2GP-PLYP-D3(BJ)": -1.32, "CCSD(T)": -1.42}, {"member": "e⁻ + RuCl2Br2 → RuClBr2 + Cl⁻ (X = Br)", "ωB97M-V": -1.16, "PBE0-D3(BJ)": -1.04, "r²SCAN-D4": -0.91, "B2GP-PLYP-D3(BJ)": -0.77, "CCSD(T)": -1.07}], "agreement": {"margin": 0.05, "all methods": {"on_each_member's_sign": {"agree": 2, "disagree": 0, "too_close_to_tell": 1}, "on_each_pair's_order": {"agree": 3, "disagree": 0}}, "PBE0-D3(BJ) against ωB97M-V": {"on_each_member's_sign": {"agree": 2, "disagree": 0, "too_close_to_tell": 1}, "on_each_pair's_order": {"agree": 3, "disagree": 0}, "mean_difference": 0.193, "mean_absolute_difference_as_percent_of_the_mean_size": 21.4, "mean_absolute_difference_in_changes_between_members_as_percent_of_their_mean_size": 10.3}, "r²SCAN-D4 against ωB97M-V": {"on_each_member's_sign": {"agree": 2, "disagree": 0, "too_close_to_tell": 1}, "on_each_pair's_order": {"agree": 3, "disagree": 0}, "mean_difference": 0.387, "mean_absolute_difference_as_percent_of_the_mean_size": 42.8, "mean_absolute_difference_in_changes_between_members_as_percent_of_their_mean_size": 13.5}, "B2GP-PLYP-D3(BJ) against ωB97M-V": {"on_each_member's_sign": {"agree": 2, "disagree": 0, "too_close_to_tell": 1}, "on_each_pair's_order": {"agree": 3, "disagree": 0}, "mean_difference": 0.277, "mean_absolute_difference_as_percent_of_the_mean_size": 30.6, "mean_absolute_difference_in_changes_between_members_as_percent_of_their_mean_size": 12.3}, "CCSD(T) against ωB97M-V": {"on_each_member's_sign": {"agree": 2, "disagree": 0, "too_close_to_tell": 1}, "on_each_pair's_order": {"agree": 3, "disagree": 0}, "mean_difference": 0.14, "mean_absolute_difference_as_percent_of_the_mean_size": 15.5, "mean_absolute_difference_in_changes_between_members_as_percent_of_their_mean_size": 9.0}}}, {"quantity": "the threshold at 0 K of dissociative ionisation, in eV", "methods_and_checks": ["A threshold is the least energy that an electron has to bring for the parts at rest, with no barrier or resonance calculated, and a negative one means that the step gives out energy. Single points in PySCF, in a triple-zeta basis with diffuse functions (quadruple zeta for CCSD(T)), on ωB97X-D3(BJ) structures, with a shared spin–orbit shift and, unless the value is vertical, zero-point energy. A member may never have been made. Each ion has the lowest form that any start reached. Other isomers weren't searched for, and may lie lower. The check that follows covers only the members that are marked as within it. On 16 measured thresholds of dissociative ionisation (of halomethanes, three hydrides and three carbonyls), ωB97M-V is off by a mean of 0.25 eV (2.1%), which passes the limit of 3% that was set beforehand, as do its trends."], "members": [{"member": "e⁻ + RuH2Cl2 → RuH2Cl⁺ (rearranged) + Cl + 2 e⁻ (X = H)", "note": "RuH2Cl⁺ has 1 new H–H contact at a bonding distance (0.78 Å). So this value isn't comparable with an intact ion's. The triplet of RuH2Cl⁺ lies too close to its quintet to be sure of its spin.", "ωB97M-V": 11.86, "PBE0-D3(BJ)": 11.96, "r²SCAN-D4": 12.33, "B2GP-PLYP-D3(BJ)": 11.94, "CCSD(T)": 11.97}, {"member": "e⁻ + RuF2Cl2 → RuF2Cl⁺ + Cl + 2 e⁻ (X = F)", "note": "The methods disagree on the spin of RuF2Cl2: the quintet is lower in PBE0-D3(BJ), r²SCAN-D4 and B2GP-PLYP-D3(BJ), by up to 0.23 eV. The relaxed RuF2Cl2 is taken as the triplet in every method. The singlet of RuF2Cl2 lies too close to its triplet to be sure of its spin. Its own record has more doubts.", "ωB97M-V": 12.52, "PBE0-D3(BJ)": 12.38, "r²SCAN-D4": 12.38, "B2GP-PLYP-D3(BJ)": 12.34, "CCSD(T)": 12.38}, {"member": "e⁻ + RuCl2Br2 → RuClBr2⁺ + Cl + 2 e⁻ (X = Br)", "note": "The quintet of RuClBr2⁺ lies too close to its triplet to be sure of its spin.", "ωB97M-V": 11.84, "PBE0-D3(BJ)": 11.65, "r²SCAN-D4": 11.59, "B2GP-PLYP-D3(BJ)": 11.67, "CCSD(T)": 11.64}], "agreement": {"margin": 0.05, "all methods": {"on_each_member's_sign": {"agree": 3, "disagree": 0}, "on_each_pair's_order": {"agree": 1, "disagree": 0, "too_close_to_tell": 2}}, "PBE0-D3(BJ) against ωB97M-V": {"on_each_member's_sign": {"agree": 3, "disagree": 0}, "on_each_pair's_order": {"agree": 2, "disagree": 0, "too_close_to_tell": 1}, "mean_difference": -0.0767, "mean_absolute_difference_as_percent_of_the_mean_size": 1.2, "mean_absolute_difference_in_changes_between_members_as_percent_of_their_mean_size": 42.6}, "r²SCAN-D4 against ωB97M-V": {"on_each_member's_sign": {"agree": 3, "disagree": 0}, "on_each_pair's_order": {"agree": 1, "disagree": 0, "too_close_to_tell": 2}, "mean_difference": 0.0267, "mean_absolute_difference_as_percent_of_the_mean_size": 2.4, "mean_absolute_difference_in_changes_between_members_as_percent_of_their_mean_size": 105.9}, "B2GP-PLYP-D3(BJ) against ωB97M-V": {"on_each_member's_sign": {"agree": 3, "disagree": 0}, "on_each_pair's_order": {"agree": 2, "disagree": 0, "too_close_to_tell": 1}, "mean_difference": -0.09, "mean_absolute_difference_as_percent_of_the_mean_size": 1.2, "mean_absolute_difference_in_changes_between_members_as_percent_of_their_mean_size": 38.2}, "CCSD(T) against ωB97M-V": {"on_each_member's_sign": {"agree": 3, "disagree": 0}, "on_each_pair's_order": {"agree": 2, "disagree": 0, "too_close_to_tell": 1}, "mean_difference": -0.0767, "mean_absolute_difference_as_percent_of_the_mean_size": 1.2, "mean_absolute_difference_in_changes_between_members_as_percent_of_their_mean_size": 45.6}}}, {"quantity": "the threshold at 0 K of dissociative attachment, with the electron on what remains, in eV", "methods_and_checks": ["A threshold is the least energy that an electron has to bring for the parts at rest, with no barrier or resonance calculated, and a negative one means that the step gives out energy. Single points in PySCF, in a triple-zeta basis with diffuse functions (quadruple zeta for CCSD(T)), on ωB97X-D3(BJ) structures, with a shared spin–orbit shift and, unless the value is vertical, zero-point energy. A member may never have been made. Each ion has the lowest form that any start reached. Other isomers weren't searched for, and may lie lower. Thresholds of attachment aren't checked against measurements."], "members": [{"member": "e⁻ + RuH2Cl2 → RuH2Cl⁻ + Cl (X = H)", "ωB97M-V": 1.23, "PBE0-D3(BJ)": 1.54, "r²SCAN-D4": 1.78, "B2GP-PLYP-D3(BJ)": 1.43, "CCSD(T)": 1.38}, {"member": "e⁻ + RuF2Cl2 → RuF2Cl⁻ + Cl (X = F)", "note": "The methods disagree on the spin of RuF2Cl2: the quintet is lower in PBE0-D3(BJ), r²SCAN-D4 and B2GP-PLYP-D3(BJ), by up to 0.23 eV. The relaxed RuF2Cl2 is taken as the triplet in every method. CCSD(T) is unsure, since its triples move it by 0.71 eV for this value. Its own record has more doubts.", "ωB97M-V": -1.12, "PBE0-D3(BJ)": -0.77, "r²SCAN-D4": -0.33, "B2GP-PLYP-D3(BJ)": -0.96, "CCSD(T)": -1.15}, {"member": "e⁻ + RuCl2Br2 → RuClBr2⁻ + Cl (X = Br)", "note": "CCSD(T) is unsure, since its triples move it by 0.87 eV for this value.", "ωB97M-V": -1.48, "PBE0-D3(BJ)": -1.14, "r²SCAN-D4": -0.75, "B2GP-PLYP-D3(BJ)": -0.91, "CCSD(T)": -1.38}], "agreement": {"margin": 0.05, "all methods": {"on_each_member's_sign": {"agree": 3, "disagree": 0}, "on_each_pair's_order": {"agree": 2, "disagree": 0, "too_close_to_tell": 1}}, "PBE0-D3(BJ) against ωB97M-V": {"on_each_member's_sign": {"agree": 3, "disagree": 0}, "on_each_pair's_order": {"agree": 3, "disagree": 0}, "mean_difference": 0.333, "mean_absolute_difference_as_percent_of_the_mean_size": 26.1, "mean_absolute_difference_in_changes_between_members_as_percent_of_their_mean_size": 1.5}, "r²SCAN-D4 against ωB97M-V": {"on_each_member's_sign": {"agree": 3, "disagree": 0}, "on_each_pair's_order": {"agree": 3, "disagree": 0}, "mean_difference": 0.69, "mean_absolute_difference_as_percent_of_the_mean_size": 54.0, "mean_absolute_difference_in_changes_between_members_as_percent_of_their_mean_size": 8.9}, "B2GP-PLYP-D3(BJ) against ωB97M-V": {"on_each_member's_sign": {"agree": 3, "disagree": 0}, "on_each_pair's_order": {"agree": 2, "disagree": 0, "too_close_to_tell": 1}, "mean_difference": 0.31, "mean_absolute_difference_as_percent_of_the_mean_size": 24.3, "mean_absolute_difference_in_changes_between_members_as_percent_of_their_mean_size": 15.1}, "CCSD(T) against ωB97M-V": {"on_each_member's_sign": {"agree": 3, "disagree": 0}, "on_each_pair's_order": {"agree": 3, "disagree": 0}, "mean_difference": 0.0733, "mean_absolute_difference_as_percent_of_the_mean_size": 7.3, "mean_absolute_difference_in_changes_between_members_as_percent_of_their_mean_size": 6.6}}}]}